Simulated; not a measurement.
{"formula": "Tl2Ba4Cu2HgO10", "space_group": "I4/mmm", "property": "band gap", "method": {"name": "HSE06, without phonons or spin–orbit coupling", "program": "dft", "known_error": "In our tests on nine magnetic oxides of copper, HSE06's gap was always wider than the measured one, by 1.4 eV on average."}, "notes": ["Whether the gap is direct is judged in the zone of the magnetic cell, which is twice as large as the crystal's primitive cell and folds its bands.", "Spin–orbit coupling, which is left out, may narrow or close this gap.", "In our tests on 202 insulators with thallium, it took 0.15 eV off the gap in the median, and up to 1.0.", "HSE06 with spin–orbit coupling isn't set up here for magnets.", "The remaining notes are on the crystal's structure and ground state.", "Without a U, r²SCAN can turn an insulating oxide or halide with moments into a metal.", "r²SCAN can give a metal moments that are too large, or that the real one lacks, and can choose the wrong order."], "structure": {"cell": {"a": 3.876, "c": 42.818}, "sites": [["Tl", "4e", 0, 0, 0.2237], ["Ba", "4e", 0, 0, 0.343], ["Ba", "4e", 0, 0, 0.4315], ["Cu", "4e", 0, 0, 0.1129], ["Hg", "2a", 0, 0, 0], ["O", "4e", 0, 0, 0.0461], ["O", "4e", 0, 0, 0.1772], ["O", "4e", 0, 0, 0.2713], ["O", "8g", 0, 0.5, 0.1126]], "relaxed_in": "r²SCAN", "starting_structure": "a calculated one from the Materials Project"}, "values": {"band_gap_eV": 0.89, "gap_type": "indirect", "least_direct_gap_eV": 1.44, "band_gap_with_spin_orbit_eV": null, "sizes_of_the_largest_moments_within_atomic_spheres_μB": {"Cu": 0.65}}, "ground_state": {"method": "r²SCAN", "program": "dft", "energy_above_hull_meV_per_atom": 0, "band_gap_eV": 0.0, "band_gap_with_spin_orbit_eV": 0.0, "magnetic_order": "antiferromagnetic"}, "notes_on_the_results": {"notes": ["The structure was relaxed as a metal's, since r²SCAN leaves it no gap."]}, "run_times": {"this_property": ["HSE06 single point with band energies, 2 runs (38 atoms, 25 k-points, spin-polarised): 2.1 min (bands at 5 k-points) and 2.7 min (bands at 9 k-points) on 32 vCPUs (AMD EPYC).", "PBEsol+U single point, 2 runs (38 atoms, 9 k-points, spin-polarised): 28 s each on 4 vCPUs (AMD EPYC).", "PBEsol+U search for the lowest filling of the orbitals (38 atoms, 9 k-points, spin-polarised, light settings): 49 s on 4 vCPUs (AMD EPYC).", "HSE06 single point with band energies (38 atoms, 25 k-points, bands at 9 k-points, spin-polarised): 22 min on 32 vCPUs (AMD EPYC).", "Together these used 14 vCPU-hours."]}}